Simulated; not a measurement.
{"formula": "GaN", "crystal": "GaN", "space_group": "P6_3mc", "property": "how much a point defect lowers the lattice thermal conductivity", "of": {"defect": "Ge on Ga's site", "site": "2b (0.3333, 0.6667, 0)", "charge": 1, "unpaired_electrons": 0, "guest's_distance_from_that_site_in_r²SCAN_Å": 0.0, "masses_amu": {"Ge": 72.6, "Ga": 69.7}, "1e20_per_cm3_as_percent_of_the_atoms": 0.11}, "series": ["Defects on Ga's site in GaN, at a charge of +1, as scatterers of heat", "Ge on Ga's site in GaN, at each charge, as a scatterer of heat", "Ge on Ga's site in different crystals, at a charge of +1, as a scatterer of heat"], "method": {"programs": "VASP 6.6.1 for the forces, phono3py 4.13 for three-phonon scattering and the Boltzmann equation, FourPhonon 1.3 for four-phonon scattering, and our own scripts for the sum over the three lowest branches, isotope scattering (by Tamura's formula), relaxations, force constants and T-matrix", "steps": ["The defect's spin and starting structure were taken from a separate search of ours in VASP, among several structures. By that search's energies in r²SCAN, set against HSE06's band edges, this is its stable charge for Fermi levels from 0 to 3.19 eV above the valence-band top, in a gap of 3.21 eV.", "It was relaxed in r²SCAN in supercells of 72 and 192 sites, and from r²SCAN's structure in HSE06 and in PBEsol in 72, each at that method's own lattice constants, in a uniform background charge. Since one k-point can distort a defect in the small supercell, r²SCAN relaxed it there with 3 symmetric ones, and the force that one alone then leaves was taken out of the other two methods' relaxations. Its distances and stretching constants are given for the large supercell in r²SCAN, and for the small one in the other two.", "In each of those, force constants were calculated for the guest and its first neighbours, and for any far-moved or spin-bearing atoms and their neighbours, by moves of ±0.02 Å, with symmetry used for equivalent atoms. In r²SCAN's small supercell that was done for the nearest 18 atoms, out to about the second neighbours, and every method takes the outer ones' part from there. HSE06 and PBEsol take the change from the small supercell to the large one from r²SCAN. Further out, to about 9 Å, the change in the force constants comes from the defect's strain and the pure crystal's third-order constants.", "Each phonon's rate of scattering is the T-matrix's, which holds to all orders for one defect in an endless crystal (after Mingo and others, 2010). It's averaged over the defect's orientations, multiplied by the concentration, and added to the phonon's other rates. A rate that is given for a frequency is a weighted mean over the phonons within about 12% of it, each scaled to it as the fourth power (or within about 20% and as the square, for the pure crystal's). So near a sharp resonance it can be far from the rate at that very frequency. Mass and bonds interfere, so their separate parts don't add up to the whole. A resonance here is a frequency at which one scattering channel's phase shift rises through an odd multiple of π/2, where that channel scatters as strongly as it can. It may be sharp or very broad, and is counted only if the shift goes on by at least 0.1π before it falls back. The shifts are found with the crystal's spectrum smoothed over about 0.2% of its highest frequency, so a resonance that needs a sharper feature of that spectrum, such as a flat band's edge, isn't counted. In 200 tests on coarser grids of frequencies and wavevectors, 96% gave the same result within 3%. In the others the lowest resonance moved by up to 60%, or was found on only one grid.", "The pure crystal was relaxed in each method, at 0 K and with no thermal expansion. HSE06's was relaxed in r²SCAN with the hybrid's change in the forces and stress added, as found in a supercell of 72 atoms.", "Its harmonic force constants come from moving each atom by ±0.02 Å, in r²SCAN in a supercell of 192 atoms. HSE06's and PBEsol's are those, plus the method's own difference from r²SCAN in 72 atoms. Each supercell has one k-point, away from Γ, and a cutoff of 420 eV. The dipoles' long-range part has VASP's Born charges in PBEsol, and the electronic permittivity in r²SCAN from our DFT code. It's multiplied by 1.05 in HSE06 and 0.91 in PBEsol, as fitted to their distant force constants.", "Its third- and fourth-order constants were fitted to the forces in small, randomly shaken supercells, in r²SCAN and in PBEsol. HSE06 has no fit of its own. It takes r²SCAN's, with the third order multiplied by 0.99, the ratio of the two methods' cubic forces in one shaken supercell.", "The conductivity is the lattice's alone, with three-phonon, four-phonon and natural isotope scattering, and is a mean over directions unless one is named. Relaxation times were summed over a mesh of 10,935 wavevectors, except in the three lowest branches, which our own script summed over 6,000 distinct ones that crowd towards Γ. There the three- and four-phonon rates are interpolated, with the three-phonon ones near Γ calculated on meshes two and four times as fine. For longer waves than were calculated, both are taken to fall as the square of the frequency. What the full solution of the Boltzmann equation adds to the relaxation times' result was taken from a mesh of 2,025 wavevectors, and the tunnelling between branches was added."], "known_error": "This method missed our pass mark against measurements at 300 K. For 11 impurities that give few free carriers, r²SCAN's added thermal resistivity is typically off by a factor of 1.6, either way, where the mark was 1.5. The worst three are off by 2.5 to 3, and the conductivity itself typically by 22%. Of 21 pairs of their samples that differ clearly, 15 are in the right order. A twelfth impurity gave no result. It's much worse for dopants that give free carriers. For five in Si, 3C-SiC and GaN, the measured added resistivity is typically four times r²SCAN's, and can be far more, probably because the carriers' own scattering is left out. So these values aren't those of a crystal with that many free carriers. The change in the force constants is cut off beyond the nearest atoms, in every method alike. Against r²SCAN's own forces for a frozen sound wave, on ten dopants, that put the bonds' part of the scattering off by about 10% in the middle of the acoustic band, and by a typical factor of 1.5 (2.7 at worst) at the lowest frequencies tested, either way. Against published calculations of 12 defects, r²SCAN's added resistivity is within 40% for nine. For three shallow dopants it's about two to four times smaller than theirs, which we haven't explained."}, "results": {"r²SCAN": {"mean_conductivity_at_300_K_without_free_carriers_W_per_m_K": {"pure": 236, "1e17 per cm³": 236, "1e18 per cm³": 236, "1e19 per cm³": 233, "1e20 per cm³": 208, "1e21 per cm³": 138}, "defects_per_cm3_that_lower_it_by": {"a tenth": 7.9e+19, "half": "over 1e21"}, "with_1e20_defects_per_cm3": {"fall_at_300_K_percent": 12, "added_thermal_resistivity_at_300_K_m_K_per_kW": 0.57, "conductivity_at_300_K_with_part_of_the_scattering_W_per_m_K": {"the change of mass alone": 235, "the change of the bonds alone": 205}, "other_conductivities_W_per_m_K": {"across c, at 300 K": {"pure": 234, "with_defects": 207}, "along c, at 300 K": {"pure": 241, "with_defects": 211}, "at 200 K": {"pure": 388, "with_defects": 339}, "at 400 K": {"pure": 169, "with_defects": 151}, "at 600 K": {"pure": 106, "with_defects": 97.4}, "with boundaries that limit free paths to 20 nm, at 300 K": {"pure": 21.3, "with_defects": 20.1}, "with boundaries that limit free paths to 100 nm, at 300 K": {"pure": 61.5, "with_defects": 55.6}, "with boundaries that limit free paths to 1000 nm, at 300 K": {"pure": 147, "with_defects": 127}}, "below_which_half_of_the_heat_is_carried_by_relaxation_times_at_300_K": {"frequency_THz": {"pure": 3.5}, "free_path_nm": {"pure": 350}}, "mean_scattering_rates_of_phonons_at_300_K_per_ns": {"1 THz": {"by_the_defects": 0.0035, "by_their_mass_alone": 8e-05, "by_their_bonds_alone": 0.0034, "in_the_pure_crystal": 1.3}, "1.5 THz": {"by_the_defects": 0.018, "by_their_mass_alone": 0.00042, "by_their_bonds_alone": 0.018, "in_the_pure_crystal": 2.2}, "2 THz": {"by_the_defects": 0.06, "by_their_mass_alone": 0.0014, "by_their_bonds_alone": 0.061, "in_the_pure_crystal": 3.9}, "3 THz": {"by_the_defects": 0.36, "by_their_mass_alone": 0.0093, "by_their_bonds_alone": 0.38, "in_the_pure_crystal": 12}, "4 THz": {"by_the_defects": 1.7, "by_their_mass_alone": 0.057, "by_their_bonds_alone": 1.9, "in_the_pure_crystal": 30}, "6 THz": {"by_the_defects": 9.0, "by_their_mass_alone": 0.24, "by_their_bonds_alone": 11, "in_the_pure_crystal": 27}}}, "lowest_resonance": "none up to 8 THz, below which over 90% of the pure crystal's heat is carried", "the_guest's_neighbours": [{"to": "4 N", "distance_Å": 1.89, "stretching_constant_eV_per_Å2": 11.8}], "Ga's_neighbours_in_the_pure_crystal": [{"to": "4 N", "distance_Å": 1.95, "stretching_constant_eV_per_Å2": 8.2}], "principal_stiffnesses_against_moving_that_atom_alone_eV_per_Å2": {"Ge": [26.7, 27.9, 27.9], "Ga in the pure crystal": [18.7, 19.2, 19.2]}}, "HSE06": {"mean_conductivity_at_300_K_without_free_carriers_W_per_m_K": {"pure": 234, "1e17 per cm³": 234, "1e18 per cm³": 234, "1e19 per cm³": 231, "1e20 per cm³": 208, "1e21 per cm³": 141}, "defects_per_cm3_that_lower_it_by": {"a tenth": 8.6e+19, "half": "over 1e21"}, "with_1e20_defects_per_cm3": {"fall_at_300_K_percent": 11, "added_thermal_resistivity_at_300_K_m_K_per_kW": 0.54, "conductivity_at_300_K_with_part_of_the_scattering_W_per_m_K": {"the change of mass alone": 234, "the change of the bonds alone": 205}, "other_conductivities_W_per_m_K": {"across c, at 300 K": {"pure": 235, "with_defects": 209}, "along c, at 300 K": {"pure": 234, "with_defects": 207}, "at 200 K": {"pure": 390, "with_defects": 343}, "at 400 K": {"pure": 167, "with_defects": 150}, "at 600 K": {"pure": 104, "with_defects": 96.1}, "with boundaries that limit free paths to 20 nm, at 300 K": {"pure": 21.5, "with_defects": 20.2}, "with boundaries that limit free paths to 100 nm, at 300 K": {"pure": 60.9, "with_defects": 55.0}, "with boundaries that limit free paths to 1000 nm, at 300 K": {"pure": 144, "with_defects": 125}}, "below_which_half_of_the_heat_is_carried_by_relaxation_times_at_300_K": {"frequency_THz": {"pure": 3.4}, "free_path_nm": {"pure": 370}}, "mean_scattering_rates_of_phonons_at_300_K_per_ns": {"1 THz": {"by_the_defects": 0.003, "by_their_mass_alone": 7.6e-05, "by_their_bonds_alone": 0.003, "in_the_pure_crystal": 1.2}, "1.5 THz": {"by_the_defects": 0.016, "by_their_mass_alone": 0.0004, "by_their_bonds_alone": 0.016, "in_the_pure_crystal": 2.1}, "2 THz": {"by_the_defects": 0.054, "by_their_mass_alone": 0.0014, "by_their_bonds_alone": 0.056, "in_the_pure_crystal": 3.9}, "3 THz": {"by_the_defects": 0.33, "by_their_mass_alone": 0.0088, "by_their_bonds_alone": 0.35, "in_the_pure_crystal": 12}, "4 THz": {"by_the_defects": 1.6, "by_their_mass_alone": 0.05, "by_their_bonds_alone": 1.7, "in_the_pure_crystal": 30}, "6 THz": {"by_the_defects": 9.3, "by_their_mass_alone": 0.24, "by_their_bonds_alone": 11, "in_the_pure_crystal": 29}}}, "lowest_resonance": "none up to 8 THz, below which over 90% of the pure crystal's heat is carried", "the_guest's_neighbours": [{"to": "4 N", "distance_Å": 1.89, "stretching_constant_eV_per_Å2": 11.8}], "Ga's_neighbours_in_the_pure_crystal": [{"to": "3 N", "distance_Å": 1.94, "stretching_constant_eV_per_Å2": 8.1}, {"to": "1 N", "distance_Å": 1.95, "stretching_constant_eV_per_Å2": 7.6}], "principal_stiffnesses_against_moving_that_atom_alone_eV_per_Å2": {"Ge": [27.2, 28.6, 28.6], "Ga in the pure crystal": [18.4, 19.4, 19.4]}}, "PBEsol": {"mean_conductivity_at_300_K_without_free_carriers_W_per_m_K": {"pure": 221, "1e17 per cm³": 221, "1e18 per cm³": 220, "1e19 per cm³": 218, "1e20 per cm³": 198, "1e21 per cm³": 135}, "defects_per_cm3_that_lower_it_by": {"a tenth": 9.4e+19, "half": "over 1e21"}, "with_1e20_defects_per_cm3": {"fall_at_300_K_percent": 11, "added_thermal_resistivity_at_300_K_m_K_per_kW": 0.53, "conductivity_at_300_K_with_part_of_the_scattering_W_per_m_K": {"the change of mass alone": 220, "the change of the bonds alone": 195}, "other_conductivities_W_per_m_K": {"across c, at 300 K": {"pure": 220, "with_defects": 197}, "along c, at 300 K": {"pure": 223, "with_defects": 199}, "at 200 K": {"pure": 367, "with_defects": 325}, "at 400 K": {"pure": 157, "with_defects": 143}, "at 600 K": {"pure": 97.0, "with_defects": 90.6}, "with boundaries that limit free paths to 20 nm, at 300 K": {"pure": 20.6, "with_defects": 19.5}, "with boundaries that limit free paths to 100 nm, at 300 K": {"pure": 58.6, "with_defects": 53.6}, "with boundaries that limit free paths to 1000 nm, at 300 K": {"pure": 138, "with_defects": 121}}, "below_which_half_of_the_heat_is_carried_by_relaxation_times_at_300_K": {"frequency_THz": {"pure": 3.4}, "free_path_nm": {"pure": 350}}, "mean_scattering_rates_of_phonons_at_300_K_per_ns": {"1 THz": {"by_the_defects": 0.0033, "by_their_mass_alone": 8.6e-05, "by_their_bonds_alone": 0.0032, "in_the_pure_crystal": 1.3}, "1.5 THz": {"by_the_defects": 0.018, "by_their_mass_alone": 0.00046, "by_their_bonds_alone": 0.018, "in_the_pure_crystal": 2.4}, "2 THz": {"by_the_defects": 0.059, "by_their_mass_alone": 0.0016, "by_their_bonds_alone": 0.061, "in_the_pure_crystal": 4.1}, "3 THz": {"by_the_defects": 0.37, "by_their_mass_alone": 0.01, "by_their_bonds_alone": 0.39, "in_the_pure_crystal": 13}, "4 THz": {"by_the_defects": 1.9, "by_their_mass_alone": 0.07, "by_their_bonds_alone": 2.1, "in_the_pure_crystal": 33}, "6 THz": {"by_the_defects": 8.0, "by_their_mass_alone": 0.22, "by_their_bonds_alone": 9.4, "in_the_pure_crystal": 29}}}, "lowest_resonance": "none up to 7.8 THz, below which over 90% of the pure crystal's heat is carried", "the_guest's_neighbours": [{"to": "4 N", "distance_Å": 1.9, "stretching_constant_eV_per_Å2": 11.2}], "Ga's_neighbours_in_the_pure_crystal": [{"to": "4 N", "distance_Å": 1.95, "stretching_constant_eV_per_Å2": 7.9}], "principal_stiffnesses_against_moving_that_atom_alone_eV_per_Å2": {"Ge": [25.3, 26.5, 26.5], "Ga in the pure crystal": [17.7, 18.4, 18.4]}}}, "agreement": "At 300 K, 1e20 of these defects per cm³ lower the mean conductivity by 12% in r²SCAN, 11% in HSE06 and 11% in PBEsol. So the methods agree closely on the added resistivity, whose largest value is 1.08 times the smallest. Beside that of the Ga that it replaces, the guest's mean stiffness is 44% higher in r²SCAN, 48% higher in HSE06 and 44% higher in PBEsol. In every method the change of the bonds alone scatters more than that of mass. None of them has a resonance in the range that was searched.", "structure": {"host": {"cell_in_Å": {"r²SCAN": {"a": 3.189, "c": 5.193}, "HSE06": {"a": 3.184, "c": 5.18}, "PBEsol": {"a": 3.181, "c": 5.182}}, "sites_in_r²SCAN": [["Ga", "2b", 0.3333, 0.6667, 0.0], ["N", "2b", 0.3333, 0.6667, 0.3768]], "starting_structure": "a calculated one from the Materials Project"}, "the_guest's_place_in_r²SCAN_as_fractions_of_the_cell": [0.334, 0.667, 0.999], "nearby_atoms_in_r²SCAN_in_Å_from_the_guest_with_x_along_a_and_y_in_the_plane_of_a_and_b": [["Ge", 0.0, 0.0, 0.0], ["N", 1.55, -0.89, -0.62], ["N", 0.0, 1.79, -0.62], ["N", -1.55, -0.89, -0.62], ["N", 0.0, 0.0, 1.9], ["Ga", 1.61, -0.93, 2.6], ["Ga", 1.59, -0.92, -2.62], ["Ga", 0.0, 1.86, 2.6], ["Ga", 0.0, 1.84, -2.62], ["Ga", -3.2, 0.01, 0.01], ["Ga", -1.61, -0.93, 2.6], ["Ga", -1.59, -0.92, -2.62], ["Ga", -1.59, -2.78, 0.01], ["Ga", -1.62, 2.77, 0.01], ["Ga", 1.59, -2.78, 0.01], ["Ga", 3.21, 0.01, 0.01], ["Ga", 1.61, 2.77, 0.01], ["N", 0.0, 0.0, -3.24]]}, "notes": {"on all the methods": ["These values are for this defect alone, spread at random, with no clusters or precipitates. The higher concentrations may be far more than the crystal can dissolve.", "A charged defect comes with free carriers or with other defects that balance its charge, and their own scattering is left out, as is any heat that carriers conduct. For a shallow dopant, the free carriers can scatter more than the dopant does.", "The charge's pull on the ions is included only within the supercell. In 16 tests in r²SCAN, carrying it on to 11 Å by Coulomb's law typically raised the added resistivity by about 10% (from −4 to +21%), so it's probably a little low here, unless other charges screen that pull. The rates at the lowest frequencies typically rose by half, and at most nearly threefold, while some others fell. In 56 more tests it moved the lowest resonance by over 10% in about a tenth, and at most by a factor of two.", "Spin–orbit coupling is left out.", "In r²SCAN, the added resistivity at 1e20 per cm³ changes by 1.3% without the finest mesh of wavevectors, by relaxation times, and by 2.1% if the second neighbours' own force constants come from the strain alone.", "The pure crystal's own force constants and scattering rates were calculated once beforehand, in 599 core-hours, which the runs below leave out.", "VASP prints its BRMIX warning once in a charged cell's first, rough run, since that starts from neutral atoms' density. That one is harmless."]}, "run_times": ["r²SCAN relaxation in VASP, 2 runs (72 to 192 atoms): 721 to 2,417 s each on 32 vCPUs (AMD EPYC).", "r²SCAN relaxation in VASP (72 atoms): 160 s on 16 vCPUs (AMD EPYC).", "r²SCAN force constants in VASP, 2 runs (72 atoms): 1,286 to 2,276 s each on 16 vCPUs (AMD EPYC).", "the change in the force constants, and the supercell's stability, 4 runs: 1 to 2 s each on 4 vCPUs (AMD EPYC, Intel Xeon).", "r²SCAN force constants in VASP, 3 runs (192 atoms): 2,468 to 4,496 s each on 32 vCPUs (AMD EPYC, Intel Xeon).", "the T-matrix, and the Boltzmann equation in phono3py, 3 runs: 216 to 261 s each on 16 vCPUs (AMD EPYC).", "the scattering's phase shifts, for any resonances, 3 runs: 73 to 92 s each on 16 vCPUs (AMD EPYC).", "HSE06 relaxation in VASP (72 atoms): 705 s on 32 vCPUs (AMD EPYC).", "HSE06 force constants in VASP, 3 runs (72 atoms): 1,154 to 1,939 s each on 32 vCPUs (AMD EPYC, Intel Xeon).", "PBEsol relaxation in VASP (72 atoms): 155 s on 16 vCPUs (Intel Xeon).", "PBEsol force constants in VASP (72 atoms): 764 s on 16 vCPUs (AMD EPYC)."]}